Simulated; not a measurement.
{"formula": "K2LiLaBr6", "space_group": "P2_1/c", "property": "relaxed structure and formation energy", "method": {"name": "r²SCAN+rVV10", "program": "dft"}, "notes": ["A learned potential took the relaxation's first steps, and DFT finished it. No distortion of lower symmetry was looked for, except any that an order of spins or orbitals brings, so the crystal may be unstable against one.", "The hull is built from a list of measured and predicted phases of these elements, in the same method. Most of those were relaxed by a learned potential and then loosely by DFT, which in a few left the potential's cell as it was.", "A label such as Br1 counts that element's sites, in the structure's order.", "The formation energy is relative to bcc K, bcc Li, double hcp La and solid Br₂.", "Our list of phases has no other structure of this formula, so none was compared.", "The gap of a halide in r²SCAN+rVV10 is typically 25 to 35% too narrow, by our tests."], "values": {"formation_energy_eV_per_atom": -2.041, "energy_above_hull_meV_per_atom": 48, "cohesive_energy_eV_per_atom": 3.7, "band_gap_eV": 4.57, "gap_is_direct": true, "least_direct_gap_eV": 4.57, "density_g_per_cm3": 3.66, "volume_Å3_per_atom": 31.87, "magnetic_order": "none", "dimensions_of_bonding": 3, "is_polar": false, "nearest_neighbours_Å": {"Li–Br": 2.72, "La–Br": 2.92, "K–Br": 3.26}, "neighbours": {"K": "8 Br at 3.26 to 3.81 Å [1 more Br at 4.38 Å]", "Li": "6 Br (2 at 2.72, 2 at 2.77 and 2 at 2.79 Å) [LiBr₆ octahedron]", "La": "6 Br (2 at 2.92 and 4 at 2.93 Å) [LaBr₆ octahedron]", "Br1": "1 Li at 2.79 Å, 1 La at 2.93 Å and 3 K (1 at 3.27, 1 at 3.47 and 1 at 3.70 Å)", "Br2": "1 Li at 2.77 Å, 1 La at 2.93 Å and 3 K (1 at 3.28, 1 at 3.47 and 1 at 3.81 Å)", "Br3": "1 Li at 2.72 Å, 1 La at 2.92 Å and 2 K at 3.26 and 3.27 Å"}, "lowest_mixture_of_other_formulas": [{"formula": "K2LaBr5", "space_group": "Pnma", "share_of_atoms": 0.8, "formation_energy_eV_per_atom": -2.177, "structure_is_from": "the Materials Project"}, {"formula": "LiBr", "space_group": "Fm-3m", "share_of_atoms": 0.2, "formation_energy_eV_per_atom": -1.736, "structure_is_from": "the Materials Project"}], "energy_above_that_mixture_meV_per_atom": 48}, "structure": {"cell": {"a": 7.432, "b": 7.95, "c": 12.992, "beta": 123.86}, "sites": [["K", "4e", 0.2165, 0.0837, 0.7465], ["Li", "2a", 0, 0, 0], ["La", "2d", 0.5, 0, 0.5], ["Br", "4e", 0.125, 0.2002, 0.4455], ["Br", "4e", 0.2534, 0.6876, 0.4478], ["Br", "4e", 0.3465, 0.0257, 0.2389]], "relaxed_in": "r²SCAN+rVV10", "before_relaxation": {"source": "a calculated one from the Alexandria database", "space_group": "P2_1/c", "cell": {"a": 7.703, "b": 8.069, "c": 13.28, "beta": 124.45}, "sites": [["K", "4e", 0.2218, 0.0729, 0.746], ["Li", "2a", 0, 0, 0], ["La", "2d", 0.5, 0, 0.5], ["Br", "4e", 0.1409, 0.2046, 0.4476], ["Br", "4e", 0.2475, 0.6977, 0.4495], ["Br", "4e", 0.3424, 0.026, 0.2405]]}}, "notes_on_the_results": {"notes": ["Through its 6 Br, Li shares corners with 6 La. Through its 6 Br, La shares corners with 6 Li. That count leaves out K.", "No moments survive from a start with parallel spins.", "The band gap is direct, at Γ."], "on_the_method": {"known_error": "On compounds with a large volume per atom in our tests, it missed measured formation enthalpies by 0.06 eV per atom and volumes by 1.7% on average. Its competing phases and elements may have used any of our builds. Put on one zero, their energies agreed within 0.13 meV per atom in nine of ten, but about one magnetic run in fifty ended in another state."}}, "run_times": {"relaxation_and_ground_state": ["The learned potential PET-MAD, first guess at the structure, which DFT may not use (20 atoms): 13 s on 4 vCPUs (Intel Xeon).", "r²SCAN+rVV10 single point, 2 runs (20 atoms): 11 s (72 k-points) and 12 s (18 k-points, spin-polarised) on 16 vCPUs (Intel Xeon).", "r²SCAN+rVV10 relaxation (20 atoms, 18 k-points, 5 steps): 20 s on 16 vCPUs (Intel Xeon).", "r²SCAN+rVV10 single point with band energies, 2 runs (20 atoms, 18 k-points): 8 s (bands at 6 k-points) and 29 s (bands at 68 k-points) on 16 vCPUs (Intel Xeon).", "Together these used 22 vCPU-minutes."]}}